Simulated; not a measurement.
{"formula": "HfZrMnRh", "space_group": "P4mm", "property": "surface energy and work function", "of": {"face": "(1 0 0)", "termination": "half a plane of HfZr, with MnRh at 1.60 Å beneath it as cut"}, "method": {"name": "r²SCAN on a slab", "program": "dft", "known_error": "In our r²SCAN tests, work functions were 0.2 eV too low on average and up to 0.7 (37 faces of 16 crystals), and five elements' mean surface energies within 21% of measurement; compounds' are untested."}, "notes": ["The slab has no spin, so any moment that Mn would take up at the face is left out.", "The surface stress is rough: in our test on one face of a metal, it went from 0.8 to 1.9 N/m with the mesh and the thickness.", "The cut leaves half of one plane on each side, and a face that ends in a whole plane can have very different values.", "The slab is bare and stoichiometric. A learned potential (PET-OMat) chose its cut and starting positions, from which r²SCAN relaxed it. A reconstruction may have been missed, and no other thickness was tried.", "The values leave out spin–orbit coupling."], "structure": {"cell": {"a": 3.206, "c": 6.424}, "sites": [["Hf", "1a", 0, 0, 0], ["Zr", "1a", 0, 0, 0.477], ["Mn", "1b", 0.5, 0.5, 0.2372], ["Rh", "1b", 0.5, 0.5, 0.7426]], "relaxed_in": "r²SCAN", "starting_structure": "a calculated one from the Alexandria database", "slab": {"atoms": 40, "thickness_A": 16.0, "surface_cell": {"a": 3.21, "b": 12.85, "gamma": 90.0}}}, "values": {"surface_energy_J_per_m2": 2.8, "work_function_eV": 3.44, "tensile_surface_stress_averaged_over_directions_N_per_m": 1.5, "outer_atoms_move_out_from_slab_middle_A": {"Hf": -0.17, "Zr": -0.14}}, "ground_state": {"method": "r²SCAN", "program": "dft", "energy_above_hull_meV_per_atom": 50, "magnetic_order": "none"}, "notes_on_the_results": {"notes": ["The cut breaks 9.7 Hf–Mn (2.73 Å), 9.7 Hf–Rh (2.81 Å), 9.7 Zr–Mn (2.74 Å), 9.7 Zr–Rh (2.84 Å), 4.9 Hf–Hf (3.21 Å), 4.9 Hf–Zr (3.36 Å), 4.9 Mn–Mn (3.21 Å), 4.9 Rh–Rh (3.21 Å) and 4.9 Zr–Zr (3.21 Å) bonds per nm², for the two new faces together.", "Another cut of this face gives 2.91 J/m², as the mean of its two sides."]}, "run_times": {"this_property": ["The learned potential PET-OMat, first guess at the structure, which DFT may not use (4 atoms): 9 s on 4 vCPUs (AMD EPYC).", "The learned potential PET-OMat, screening and relaxations of candidate slabs, 3 runs (at most 112 atoms): from 29 s (1 face) to 1.9 min (14 faces) on 16 vCPUs (Intel Xeon), summing to 3.2 min.", "r²SCAN relaxation in a fixed cell (8 atoms, 144 k-points, cell with vacuum, 4 steps): 33 s on 4 vCPUs (Intel Xeon).", "r²SCAN relaxation in a fixed cell, 4 runs (cell with vacuum, 6 steps): from 41 s (20 atoms, 72 k-points) to 2.5 min (40 atoms, 36 k-points) on 16 vCPUs, summing to 6.2 min.", "r²SCAN single point, 5 runs: from 27 s (4 atoms, 3,179 k-points) to 91 s (8 atoms, 1,785 k-points) on 4 vCPUs (Intel Xeon), summing to 4.5 min.", "r²SCAN single point, 4 runs (cell with vacuum): from 29 s (20 atoms, 136 k-points) to 2.6 min (40 atoms, 85 k-points) on 16 vCPUs, summing to 6.4 min.", "Together these used 4.6 vCPU-hours.", "These runs were for 5 cuts of its faces together."]}}